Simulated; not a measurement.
{"film": "W", "face": "W(110)", "precursor": "WCl5", "co_reactants": ["O2", "CH3OH"], "about": "A calculated cycle of thermal atomic layer deposition (ALD), in growth on one face of the film itself, so it says nothing of nucleation on another material. Its values are calculated, and use a measurement only where they say so. The precursor and the process may never have been tried, and volatility wasn't calculated. * marks an adsorbed species, (g) a gas and (s) a solid. Formulas show which atoms are joined, and no multiple bonds.", "caveat": "In rev-vdW-DF2's tests of this slab with Cl, CO and an adatom, a finer k-mesh than the energies' moved an energy of adsorption by up to 0.04 eV (2.1%), a wider cell (where the site was the same) by 0.010 eV (0.5%), and more held layers by 0.02 eV (0.8%), where the percentages are of those energies' mean size.", "series": ["Thermal ALD on W(110) with O2 and then CH3OH, in which the metal's precursor changes", "Thermal ALD on W(110) from WCl5, in which the co-reactant changes", "Thermal ALD from WCl5 and O2 and then CH3OH, in which the film or its face changes"], "conditions": "WCl5 at 10 Pa for 2 s, then O2 at 100 Pa for 10 s, then CH3OH at 100 Pa for 10 s, each followed by 5 s in vacuum.", "method": {"slab": "The slab was cut from the crystal at rev-vdW-DF2's lattice (a = 3.172 Å), and is 6.7 Å thick, with its lowest 50% of atoms held.", "dft": "Plane-wave PAW DFT in our DFT code. Each adsorbed fragment and each step was calculated alone on a slab about 11 to 14 Å wide. Learned potentials proposed poses and paths, and rev-vdW-DF2 gave the structures and the adsorbates' harmonic vibrations. r²SCAN+rVV10, optB88-vdW and RPBE are single points on those. optB88-vdW is close kin to rev-vdW-DF2, so their agreement shows little. RPBE has no dispersion, and can leave a molecule unbound on those structures, which acts as a false barrier to its landing, so its kinetics means little for bulky precursors.", "network": "The steps were listed by rule: the loss of each ligand, the scissions of small fragments, chosen transfers of H and of ligands, and the ways to volatile products. A step outside that list may be faster. A metal complex or silane that any of our cycles doses is taken only in the pose in which it lands, even where a step makes it on the face. Some have a form that is lower by 0.2 to about 2 eV, so such a step can be far too slow. No step here joins C* to C2*, which can matter. ", "rates": "Harmonic transition-state theory, on the adsorbates' own modes less a saddle's lowest, with those under 50 cm⁻¹ raised to that, and ideal gases with their full entropy. There's no tunnelling, and equivalent paths count once. Diffusion and a molecule's landing in its adsorbed state are assumed to have no barrier. An atom joins or leaves a solid, with no barrier, as a bare adatom. On a flat face a lone one usually lies well above the solid, so the last ligand may leave more easily at a real step or island. A metal atom can also do so with one of the face's O, as at a kink, and in a further run with one halogen. Either can give etching, which may or may not be real. Where DFT's layers of a compound film's own elements, or of Al or Zn, gather into islands, atoms also pass straight between those and the solids, which can speed etching as well as growth, though a step's values are a lone adatom's. Other atoms first have to leave theirs.", "simulation": "Our own mean-field rate equations, with 15 sites a nm² and nothing fitted to measurements, ran from the clean face for up to 100 cycles. Residues can go on building up for thousands, so even a growth that isn't marked as still changing may later fall, or stop. By-products never return, one with a metal, Si or B but no C or H leaves no faster than its vapour pressure in that functional allows (where it isn't also a reactant, and the calculated solids and 100 Pa of O2 can make it up; RPBE's is often many powers of ten above the others', and can give false etching), and the face keeps its structure. In a cycle, residues stay on top and block the face, and a solid that their chemical potentials favour is only noted. The precursor was also run by itself, on the steps that all its cycles on this face share, and once more with its metal's carbides, nitrides, oxides and phosphides free to grow and one atomic layer of the film within reach. Any carbon of its own can also become graphite, with no barrier, in a third such run, and in no other. In those three its own O, and its N except on a nitride, are crowded as its other fragments are. No other solid has a surface of its own, so the model can miss the growth of an oxide that ends a real window. The cycles ended sooner only where they repeated exactly, or were very slow to integrate. Any others are marked as still changing if their deposit varied by over 5% plus 0.005 atoms a nm² in the last 30, unless they swing. A swing's mean can depend on the time steps. Bare foreign adatoms that are under 1e-20 a site name no solid, unless the face also holds islands of them, or bare carbon chains.", "crowding": "A fragment's binding weakens as in DFT's layers of it, or of one with the same two or more atoms other than H, and steeply beyond the densest, which a small cell can make too sharp for a large ligand. Any other, and NH3, is raised by the layer's spreading pressure times its van der Waals footprint, and if it's volatile by at most its binding. Any attraction in DFT's layers is left out, unless single atoms gather into islands. A gas with a calculated vapour pressure counts as volatile above 1e-4 Pa, a sharp switch that can itself start or stop the growth. Only this cycle's own layers lend their curves, so another cycle on this face may crowd the same fragment differently. A molecule that may lie on top of the layer takes almost no room, so one that evaporates slowly can pile up past a layer. A metal complex's saddle is raised as its reactants are, and any other by the mean of its two sides. There are no hydrogen bonds between unlike species, so NH3 and H2O are hindered too much. In 5678 of our rev-vdW-DF2 calculations of a fragment or a saddle in a layer of another, made after this rule was chosen, the mean rise was 0.52 eV, and 0.80 eV by this rule, whose mean error was 0.50 eV (77% of the rises' mean size). 40% of those layers were of O, CO, Cl or F, and 75% on pure metals. A full layer can jam, since a step's products need their whole size in it, which can give a false lack of growth. Growth can be very sensitive to those sizes: making one residue 7% smaller cut one cycle's a hundredfold, and giving fragments that differ only in H their own sizes, in place of one, moved some onsets by over 200 K, in several functionals alike. The model also assumes that H crowds only H, that bare metal atoms crowd only each other, that a co-reactant's own O, N, halogen, Si, B, Al or Zn species crowd only each other (but for O beside a halide or oxide precursor), and that all the rest crowd each other. In DFT's layers those groups do crowd each other. The assumption stands in for a real layer's defects and for reactions on top of it, so the groups' amounts can add up to more than a real face holds. One further run has a single group."}, "checks_against_measurements": ["This model missed our pass mark against published processes (70% of each outcome right, and temperatures within 50 K, better than guessing their median and 75% in order). So did an earlier version, whose cases guided its changes. It ran at its own doses, on flat faces, and is fitted to no case, but wasn't built blind to any. Growth counted, self-limited or not, at any temperature that the paper tried, unless one foreign solid stayed favoured. The figures are rev-vdW-DF2's. Its new cases are too few for a pass. Of 6 processes that grew the metal, it grew it in 3, but all of those are just old cases with one more dose. In 6 that grew an oxide or a nitride, it grew no metal, but nothing else either. For 7 precursors, its temperatures of decomposition were a mean 219 K from the published ones (42% of the absolute temperature; +162 K with its sign), or 120 K (23%; +40 K) if their carbon can become graphite, against 85 K for guessing their median. Many of the published ones are only upper bounds, and one is disputed. On the old cases, which are no test of the changes, it grew the metal in 19 of the 24 that did (RPBE in 4, and rev-vdW-DF2 in 2 if every adsorbate crowds every other), and wrongly in 3 of the 11 that didn't. It was off by 78 K (16%; +58 K) in 18 lowest reported temperatures of growth, against 47 K for guessing, and by 267 K (50%; +255 K) in 8 of decomposition, or 126 K (24%; +37 K) with graphite, against 86 K. Temperatures outside 50 to 650 °C count as those ends, and without graphite 9 of the 15 precursors didn't decompose below 650 °C. Most of the processes that grew the metal burn the ligands of Ru, Rh or Ir, and none confirms the model's growth from a chloride, or of a silicide or an aluminide.", "The model also missed our pass mark on published processes for Co, Cu, Ni, Pt, W and four nitrides, with no silicide or aluminide among them. They were listed beforehand, but the model was then changed after runs on closely related cycles, and a few weren't calculated. In rev-vdW-DF2 it grew the metal in 13 of 15 that did (7 if every adsorbate crowds every other, and 4 in RPBE), though two of those were only a Cu precursor's own decomposition. The count stayed at 13 until more of nitrogen's steps were added, which made it 14, but that came after these results had been seen, so the gain is no test. It grew the metal in just 2 of 12 more that had been set aside as poorer tests. It grew a conducting nitride in 2 of 10 that did, and only from 450 °C. Of 28 that gave an oxide, another nitride or nothing, it wrongly grew the conductor in 11 (4 with that crowding), and nothing in 14. With O₂ or O₃ as the only co-reactant, all 12 processes of Co, Cu, Ni and W really gave oxides, but it gave the metal in 7. It was off by a mean 122 K (23% of the absolute temperature; +89 K with its sign) in 11 lowest reported temperatures of growth, most of all on the nitrides, against 79 K for guessing their median. In 11 temperatures of decomposition, many only bounds and none on Cu or Ni, it was off by 264 K (51%; +264 K), or 135 K (26%; +84 K) with graphite, against 66 K. Those figures count as 650 °C the 2 that didn't grow below that, and the 7 that didn't decompose (1 with graphite).", "Against the tabulated enthalpies of 26 whole reactions of 12 precursors (halides, carbonyls and RuO₄), for each molecule of precursor, the mean absolute error was 1.57 eV (47% of the mean size) in rev-vdW-DF2, 1.59 (47%) in r²SCAN+rVV10, 1.94 (57%) in optB88-vdW and 1.76 (52%) in RPBE. Every one was too far uphill in every method, so the methods' spread doesn't show this error. VASP repeated three of them in all but RPBE, and was a further 0.05 to 0.36 eV uphill (2% to 13% of the error). In rev-vdW-DF2, 93 differences between them of over 0.3 eV (5.1 on average) were 15% off, and 95% had the right sign. So rev-vdW-DF2 missed our pass mark (0.5 eV and 15%). For 3 that burn two precursors' ligands, the mean absolute error was 5.53 eV (8.9% of the mean size) in rev-vdW-DF2, 4.46 (7.1%) in r²SCAN+rVV10, 5.67 (9.1%) in optB88-vdW and 4.88 (7.8%) in RPBE. So rev-vdW-DF2 missed our pass mark (the same).", "Against 15 barriers of small molecules on Ru, Rh, Ir and NiAl, derived from measurements (three are those of functionals that match molecular beams, one of them RPBE), the mean absolute error was 0.41 eV (46% of the mean size) in rev-vdW-DF2, 0.50 (55%) in r²SCAN+rVV10, 0.35 (39%) in optB88-vdW and 0.16 (18%) in RPBE. On average rev-vdW-DF2 put the 7 from the gas 0.56 eV (77%) too low, the 5 splittings on the surface 0.29 eV (31%) too low and the 3 recombinations 0.28 eV (22%) too high. In rev-vdW-DF2, 29 differences between them of over 0.2 eV (0.87 on average) were 58% off, and 86% had the right sign. So rev-vdW-DF2 missed our pass mark (0.2 eV and 25%, with differences under 50% off and 85% right in sign). RPBE met it. Trends between faces are barely tested. No measured case had a halogen, a precursor or a large ligand, or was on Mo or a silicide.", "Against 9 binding energies of H, O and small molecules on Ru, Rh and Ir, derived from measurements, the mean absolute error was 0.33 eV (29% of the mean size) in rev-vdW-DF2, 0.49 (43%) in r²SCAN+rVV10, 0.33 (29%) in optB88-vdW and 0.29 (25%) in RPBE. In rev-vdW-DF2, all of them were too strong. RPBE's error is mostly that of NH₃ and two alkanes, which it binds too weakly or not at all. In rev-vdW-DF2, 7 differences between them of over 0.2 eV (0.61 on average) were 25% off, and 100% had the right sign. So rev-vdW-DF2 missed our pass mark (0.2 eV and 25%, with differences under 50% off and 85% right in sign). Trends between faces are barely tested. No measured case had a halogen, a precursor or a large ligand, or was on Mo or a compound."], "this_network": {"fragments": 55, "steps": {"with a saddle": 97, "with no saddle on their lowest proposed path": 3, "with an estimated top": 4, "dropped, since a fragment of theirs falls apart by itself": 1}, "layers": 11}, "how_steps_are_given": "Each functional's list is the reaction energy and the barrier (electronic, in eV), and log10 of the rate constant per second at 200, 300 and 400 °C. All are for the bare face, and count from reactants that lie apart, so crowding changes them. A rate is the constant times each reactant's coverage, and a landing's is for one site at its dose's pressure. The bonds and the prefactor are rev-vdW-DF2's, and the prefactor goes with the electronic barrier at 300 °C. The lists of fastest steps rank only scissions, chosen transfers and desorption, and not additions or most other reverse steps, which may be faster.", "cycle": {"simulation": "rev-vdW-DF2's at 400 °C", "outcome": "no growth of W, with solid W17O47 favoured", "route": "A closed route for one unit of film, which doesn't run at any useful rate. It's pieced together from the commonest steps in any of that simulation's cycles, with a preference for taking up a co-reactant and for ordinary by-products. On balance this route takes up no O2.", "net": {"reaction": "WCl5(g) + 5/2 CH3OH(g) → W(s) + 5/2 HCHO(g) + 5 HCl(g)", "electronic energy, and free energy at 200, 300 and 400 °C with each gas at 1 bar, in eV": {"rev-vdW-DF2": [3.61, 0.47, -0.05, -0.57], "r²SCAN+rVV10": [4.09, 0.94, 0.43, -0.09], "optB88-vdW": [3.85, 0.71, 0.19, -0.33], "RPBE": [3.24, 0.09, -0.42, -0.94]}, "agreement": "The functionals disagree on the sign at 300 °C, where they differ by up to 0.85 eV, or 312% of its mean size.", "by_other_methods": {"about": "Enthalpy at 298 K, partly from measurement. The gases and the solid's free atoms are in each method, in Gaussians, with rev-vdW-DF2's vibrations. The atoms condense by their elements' measured enthalpies of sublimation (CRC Handbook, 2000), and a compound forms from its elements in rev-vdW-DF2. It has no spin–orbit coupling, whose lowering of a heavy atom would put deposition further downhill. No rate or simulation uses it. Against the tabulated enthalpies of 12 reductions of gaseous halides and oxides by H₂, the mean absolute error was 0.46 eV (20% of the mean size) in ωB97M-V, 0.55 (23%) in ωB97M(2) and 0.35 (15%) in CCSD(T). So ωB97M-V missed our pass mark (0.5 eV and 15%). On the 26 reactions by which the slabs' methods were checked, the mean absolute error was 0.72 eV (21% of the mean size) in ωB97M-V, 0.85 (25%) in ωB97M(2) and 0.32 (9.4%) in CCSD(T). On the 3 that burn ligands, the mean absolute error was 1.68 eV (2.7% of the mean size) in ωB97M-V, 1.68 (2.7%) in ωB97M(2) and 0.32 (2.1%) in CCSD(T) (on the 1 that gave a value). No scored case had Rh or Ir.", "enthalpy_at_25_°C_eV": {"CCSD(T)": 2.27, "ωB97M-V": 2.24, "ωB97M(2)": 2.7}}}, "doses": [{"dose": "WCl5", "sum": "WCl5(g) → WCl5*", "steps": [{"step": "WCl5(g) → WCl5*", "rev-vdW-DF2": [-5.7, 0.0, 3.6, 3.6, 3.6], "r²SCAN+rVV10": [-6.14, 0.0, 3.6, 3.6, 3.6], "optB88-vdW": [-5.54, 0.0, 3.6, 3.6, 3.6], "RPBE": [-3.6, 0.0, 3.6, 3.6, 3.6]}]}, {"dose": "CH3OH", "sum": "WCl5* + 5/2 CH3OH(g) → W(s) + 5/2 HCHO(g) + 5 HCl(g)", "steps": [{"step": "CH3OH(g) → CH3OH*", "times": "5/2", "rev-vdW-DF2": [-0.9, 0.0, 5.2, 5.1, 5.1], "r²SCAN+rVV10": [-1.05, 0.0, 5.2, 5.1, 5.1], "optB88-vdW": [-0.92, 0.0, 5.2, 5.1, 5.1], "RPBE": [-0.32, 0.0, 4.8, 4.4, 4.2]}, {"step": "WCl5* + H* → WCl4* + HCl*", "note": "Its top isn't a converged saddle, but is held where a learned potential's was.", "rev-vdW-DF2": [1.51, -5.0], "r²SCAN+rVV10": [1.68, 2.44, -10.7, -6.0, -2.8], "optB88-vdW": [1.48, 2.29, -9.0, -4.7, -1.6], "RPBE": [1.44, 2.26, -4.4, -1.4], "log10_prefactor": 15.4}, {"step": "WCl4* → WCl3* + Cl*", "note": "In DFT further bonds parted beyond its top.", "rev-vdW-DF2": [-0.52, 0.02, 12.6, 12.6, 12.6], "r²SCAN+rVV10": [-0.58, 0.0, 12.8, 12.8, 12.8], "optB88-vdW": [-0.53, 0.03, 12.5, 12.5, 12.6], "RPBE": [-0.84, 0.07, 12.1, 12.2, 12.3], "bonds_at_the_saddle": "W–Cl 2.79 Å", "log10_prefactor": 12.8}, {"step": "WCl3* → WCl2* + Cl*", "rev-vdW-DF2": [-0.89, 0.41, 8.5, 9.3, 9.8], "r²SCAN+rVV10": [-1.0, 0.43, 8.3, 9.1, 9.6], "optB88-vdW": [-0.84, 0.41, 8.5, 9.3, 9.8], "RPBE": [-0.68, 0.56, 6.9, 7.9, 8.6], "bonds_at_the_saddle": "W–Cl 2.46 Å", "log10_prefactor": 12.8}, {"step": "WCl2* → WCl* + Cl*", "times": "1/2", "rev-vdW-DF2": [0.08, 0.74, 5.3, 6.7, 7.7], "r²SCAN+rVV10": [-0.05, 0.8, 4.7, 6.2, 7.3], "optB88-vdW": [0.09, 0.75, 5.3, 6.7, 7.7], "RPBE": [-0.1, 0.79, 4.8, 6.3, 7.3], "bonds_at_the_saddle": "W–Cl 3.09 Å", "log10_prefactor": 13.2}, {"step": "CH3OH* + Cl* → CH3O* + HCl*", "times": "5/2", "rev-vdW-DF2": [0.89, 1.39, 0.8, 3.2, 4.9], "r²SCAN+rVV10": [0.97, 1.58, -1.2, 1.5, 3.5], "optB88-vdW": [0.86, 1.31, 1.6, 3.9, 5.5], "RPBE": [0.96, 1.24, 2.4, 4.6, 6.1], "bonds_at_the_saddle": "O–H 3.94 Å, H–Cl 1.31 Å", "log10_prefactor": 15.5}, {"step": "CH3O* → HCHO* + H*", "times": "5/2", "rev-vdW-DF2": [-0.39, 0.85, 5.1, 6.4, 7.3], "r²SCAN+rVV10": [-0.58, 0.86, 5.0, 6.3, 7.3], "optB88-vdW": [-0.25, 0.93, 4.2, 5.7, 6.7], "RPBE": [-0.3, 0.9, 4.5, 5.9, 6.9], "bonds_at_the_saddle": "C–H 1.50 Å"}, {"step": "WCl2* + H* → WCl* + HCl*", "times": "1/2", "note": "Its top isn't a converged saddle, but is held where a learned potential's was.", "rev-vdW-DF2": [2.45, 2.76, -5.0], "r²SCAN+rVV10": [2.59, 3.01, -16.6, -10.9, -6.9], "optB88-vdW": [2.41, 2.72, -13.4, -8.3, -4.7], "RPBE": [2.08, 2.44, -10.5, -5.9, -2.6], "log10_prefactor": 15.6}, {"step": "HCHO* → HCHO(g)", "times": "5/2", "rev-vdW-DF2": [2.47, 2.47, -8.6, -4.1, -1.0], "r²SCAN+rVV10": [2.85, 2.85, -12.6, -7.4, -3.8], "optB88-vdW": [2.38, 2.38, -7.6, -3.3, -0.3], "RPBE": [1.67, 1.67, 0.0, 3.0, 5.1], "log10_prefactor": 17.6}, {"step": "WCl* + H* → W* + HCl*", "note": "Its top isn't a converged saddle, but is held where a learned potential's was.", "rev-vdW-DF2": [2.34, 2.34, -11.0, -6.4, -3.4], "r²SCAN+rVV10": [2.61, 2.61, -13.8, -8.8, -5.2], "optB88-vdW": [2.35, 2.36, -11.3, -7.0, -3.9], "RPBE": [2.5, 2.67, -14.6, -9.7, -6.3], "log10_prefactor": 14.1}, {"step": "HCl* → HCl(g)", "times": "5", "rev-vdW-DF2": [0.34, 0.34, 10.9, 11.4, 11.7], "r²SCAN+rVV10": [0.43, 0.43, 10.0, 10.6, 11.1], "optB88-vdW": [0.35, 0.35, 10.8, 11.3, 11.6], "RPBE": [-0.07, 0.0, 13.0, 13.1, 13.1], "log10_prefactor": 14.4}, {"step": "W* → W(s)", "reaction_energy_eV": {"rev-vdW-DF2": -1.3, "r²SCAN+rVV10": -1.36, "optB88-vdW": -1.22, "RPBE": -1.2}}]}]}, "competing_reactions": {"fastest_steps_of_each_reactant_and_ligand": {"WCl5*": [{"step": "WCl5* → WCl4* + Cl*, with no saddle by assumption", "note": "Many starts of WCl5* fell apart as they relaxed on the learned potential PET-MAD, so the simulation lets it split and rejoin with no saddle, beside any path that has one. DFT didn't test that.", "reaction_energy_eV": {"rev-vdW-DF2": -0.87, "r²SCAN+rVV10": -0.96, "optB88-vdW": -0.84, "RPBE": -0.74}}, {"step": "WCl5* → WCl4* + Cl*", "rev-vdW-DF2": [-0.87, 0.1, 11.7, 11.9, 12.0], "r²SCAN+rVV10": [-0.96, 0.07, 12.1, 12.2, 12.3], "optB88-vdW": [-0.84, 0.11, 11.6, 11.8, 12.0], "RPBE": [-0.74, 0.13, 11.4, 11.6, 11.8], "bonds_at_the_saddle": "W–Cl 2.78 Å", "log10_prefactor": 12.8}, {"step": "WCl5* + H* → WCl4* + HCl*", "values": "as above"}, {"step": "WCl5* → WCl5(g)", "rev-vdW-DF2": [5.7, 5.7, -41.7, -31.3, -24.0], "r²SCAN+rVV10": [6.14, 6.14, -46.4, -35.2, -27.3], "optB88-vdW": [5.54, 5.54, -40.0, -29.9, -22.8], "RPBE": [3.6, 3.6, -19.3, -12.8, -8.3], "log10_prefactor": 18.8}], "O2*": [{"step": "O2* → 2 O*, with no saddle by assumption", "note": "Many starts of O2* fell apart as they relaxed on the learned potential PET-MAD, so the simulation lets it split and rejoin with no saddle, beside any path that has one. DFT didn't test that.", "reaction_energy_eV": {"rev-vdW-DF2": -6.97, "r²SCAN+rVV10": -7.58, "optB88-vdW": -6.98, "RPBE": -6.43}}, {"step": "O2* → 2 O*", "rev-vdW-DF2": [-6.97, 0.11, 11.4, 11.6, 11.7], "r²SCAN+rVV10": [-7.58, 0.09, 11.6, 11.8, 11.9], "optB88-vdW": [-6.98, 0.1, 11.5, 11.6, 11.8], "RPBE": [-6.43, 0.18, 10.6, 10.9, 11.2], "bonds_at_the_saddle": "O–O 1.30 Å", "log10_prefactor": 12.5}, {"step": "O2* → O2(g)", "rev-vdW-DF2": [1.62, 1.62, -0.9, 2.0, 4.0], "r²SCAN+rVV10": [1.41, 1.41, 1.3, 3.8, 5.5], "optB88-vdW": [1.65, 1.65, -1.2, 1.7, 3.7], "RPBE": [1.17, 1.17, 3.9, 5.9, 7.3], "log10_prefactor": 16.2}], "CH3OH*": [{"step": "CH3OH* → CH3O* + H*", "rev-vdW-DF2": [-1.48, 0.32, 10.9, 11.2, 11.4], "r²SCAN+rVV10": [-1.67, 0.31, 10.9, 11.2, 11.4], "optB88-vdW": [-1.46, 0.37, 10.3, 10.7, 11.0], "RPBE": [-1.22, 0.47, 9.3, 9.9, 10.3], "bonds_at_the_saddle": "O–H 1.19 Å", "log10_prefactor": 14.0}, {"step": "CH3OH* → CH3OH(g)", "rev-vdW-DF2": [0.9, 0.9, 7.2, 9.7], "r²SCAN+rVV10": [1.05, 1.05, 5.6, 7.4, 8.6], "optB88-vdW": [0.92, 0.92, 7.0, 8.5, 9.6], "RPBE": [0.32, 0.32, 13.0, 13.1, 13.1], "log10_prefactor": 16.6}, {"step": "CH3OH* → CH2OH* + H*", "rev-vdW-DF2": [-0.6, 0.72, 5.8, 6.8, 7.6], "r²SCAN+rVV10": [-0.8, 0.72, 5.8, 6.9, 7.6], "optB88-vdW": [-0.48, 0.82, 4.7, 6.0, 6.9], "RPBE": [-0.35, 0.91, 3.8, 5.2, 6.2], "bonds_at_the_saddle": "C–H 1.46 Å", "log10_prefactor": 13.2}]}, "the_precursor_alone": {"about": "One dose and purge of the precursor on the clean face at 400 °C, in rev-vdW-DF2's simulation.", "gases_given_off_less_taken_up_per_nm2": {"WCl5(g)": -5.9, "WCl4(g)": 4.0, "Cl2(g)": 1.4}, "left_on_each_nm2": {"Cl*": 10}, "doubt": "For its gases to leave at 400 °C, the model's crowding has to weaken their binding: WCl4's by at least 2.8 eV and Cl2's by at least 3.4 eV. On a real face they may stay, or react in another way.", "one_of_its_routes": "WCl5(g) → WCl4(g) + Cl*", "steps": [{"step": "WCl5(g) → WCl5*", "values": "as above"}, {"step": "WCl5* → WCl4* + Cl*, with no saddle by assumption", "values": "as above"}, {"step": "WCl4* → WCl4(g)", "rev-vdW-DF2": [5.45, 5.45, -38.6, -28.6, -21.7], "r²SCAN+rVV10": [5.6, 5.6, -40.1, -29.9, -22.8], "optB88-vdW": [5.3, 5.3, -36.9, -27.3, -20.5], "RPBE": [3.36, 3.36, -16.3, -10.2, -6.0], "log10_prefactor": 19.3}]}, "by_thermodynamics": {"about": "Each reactant's most favourable overall reaction by itself or with the film, whatever its rate, among the calculated solids and this network's gases, by rev-vdW-DF2's free energy at 300 °C.", "WCl5": "none", "O2": {"reaction": "0.7234 W(s) + O2(g) → 0.04255 W17O47(s)", "electronic energy, and free energy at 200, 300 and 400 °C with each gas at 1 bar, in eV": {"rev-vdW-DF2": [-6.19, -5.28, -5.1, -4.92], "r²SCAN+rVV10": [-6.32, -5.42, -5.24, -5.06], "optB88-vdW": [-6.47, -5.56, -5.38, -5.2], "RPBE": [-5.42, -4.51, -4.33, -4.15]}, "agreement": "The functionals agree on the sign at 300 °C, where they differ by up to 1.05 eV, or 21% of its mean size."}, "CH3OH": {"reaction": "1.362 W(s) + CH3OH(g) → 0.02128 W17O47(s) + WC(s) + 2 H2(g)", "electronic energy, and free energy at 200, 300 and 400 °C with each gas at 1 bar, in eV": {"rev-vdW-DF2": [-1.29, -1.99, -2.04, -2.11], "r²SCAN+rVV10": [-1.2, -1.96, -2.02], "optB88-vdW": [-1.41, -2.11, -2.16, -2.23], "RPBE": [-0.6, -1.29, -1.35, -1.41]}}}, "decomposition_in_the_gas": {"method": "Single points in Gaussian bases in our DFT code, on PBE0-D3(BJ) structures, for the single steps that a search with the learned potential OrbMol-v2 found likeliest. Saddles have transition-state theory's rates, and bonds that break without one a ceiling, from rejoining at every collision. The rates are for 10 Pa of the vapour in 100 Pa of N2, and are forward ones alone, so less is lost where the products rejoin. Surfaces, chains and routes of several steps aren't counted, and can be far faster. Against 5 measured rates of silanes' and aluminium alkyls' eliminations at high pressure, the rates were off by a mean factor of 18.1 in ωB97M-V, 19.8 in PBE0-D3(BJ) and 86.0 in r²SCAN-D4. As free-energy barriers, in ωB97M-V, 8 differences between them of over 0.2 eV (0.68 on average) were 29% off, and 100% had the right sign. So ωB97M-V missed our pass mark (tenfold, with differences under 50% off and 85% right in sign). No transition metal's rate was checked, nor the slowing at low pressure. These rates aren't in the simulation.", "WCl5": {"fastest_at_400_°C": "WCl5 → WCl4 + Cl", "log10 of a ceiling on the calculated channels' forward rate per second at 200, 300 and 400 °C": {"ωB97M-V": [-11.3, -6.5, -3.4], "PBE0-D3(BJ)": [-12.7, -7.7, -4.2], "r²SCAN-D4": [-14.1, -8.8, -5.2], "ωB97M(2)": [-12.9, -7.8, -4.4], "CCSD(T)": [-11.7, -6.9, -3.6]}}, "O2": {"fastest_at_400_°C": "O2 → 2 O", "log10 of a ceiling on the calculated channels' forward rate per second at 200, 300 and 400 °C": {"ωB97M-V": [-48.3, -38.7, -32.0], "PBE0-D3(BJ)": [-49.1, -39.4, -32.5], "r²SCAN-D4": [-51.4, -41.2, -34.1], "ωB97M(2)": [-47.9, -38.4, -31.7], "CCSD(T)": [-45.8, -36.6, -30.2]}}, "CH3OH": {"fastest_at_400_°C": "CH3OH → CH3 + OH", "log10 of a ceiling on the calculated channels' forward rate per second at 200, 300 and 400 °C": {"ωB97M-V": [-27.2, -20.1, -15.0], "PBE0-D3(BJ)": [-26.3, -19.3, -14.4], "r²SCAN-D4": [-24.5, -17.9, -13.2], "ωB97M(2)": [-27.5, -20.3, -15.2], "CCSD(T)": [-26.8, -19.7, -14.8]}}}}, "simulated_growth": {"about": "Simulated every 25 °C. Growth is the metal's atoms a nm² in the last cycle, and counts from 0.15. It's unlimited, as in chemical vapour deposition, if it's over 30 or if a dose of the precursor by itself still deposits over a quarter as much after 200 to 1,900 s of it, on the shared steps, which lack any traps or routes that this cycle's add. That deposit may then still be changing, by tenfold or more. What one reactant deposits otherwise is named at about that share, and etching is a net loss of the metal. Such rates assume an endless supply of gas. Self-limited growth needn't be saturated, since the cycle may clear the residues that stop a reactant by itself. A window is where growth is self-limited, the metal's share of the deposit is within 9 at.% of the film's, the precursor doesn't go on depositing with its residues, and no foreign solid is named. One is named only if it's favoured at the end of every dose (in unlimited growth, of the precursor's), among the elements and the incomplete set of compounds, nearly all binary, that were calculated. The face also has to hold over one atom a nm² of each of its foreign elements, even if only in whole ligands, so a solid may be favoured within a window too. Of several, the one that gains most for each of its atoms is named, though another may be more stable. All four functionals put every checked deposition from a halide, a carbonyl or RuO4 too far uphill, by about half of its enthalpy's mean size, so a lack of growth, or etching, may be false even where they agree.", "doubt": "WCl4 leaves as fast as its vapour pressure in the model allows at 125 °C in rev-vdW-DF2; 75 °C in r²SCAN+rVV10; 150 °C in optB88-vdW. That rate is an upper bound, and the pressure can be several powers of ten off, so any etching, onset or end of growth there is unsure. Near or below the simulated amounts of O*, DFT's layers rebuild the face or react, so their saturation is unsure, and a real face may go on reacting.", "rev-vdW-DF2": {"outcomes": {"50 to 650 °C": "no growth of W, with solid W17O47 favoured"}, "°C": [100, 150, 200, 250, 300, 350, 400], "W in a cycle": [0, 0, 0, 0, 0, 0, 0], "W from the precursor alone": [0, 0, 0, 0, 0, 0, 0], "at_400_°C_where_the_cycles_give_no_growth": {"left_on_each_nm2": {"O*": 19}}}, "r²SCAN+rVV10": {"outcomes": {"50 °C": "no growth of W, with solid W17O47 favoured", "75 °C": "no growth of W, with solid WO3 favoured", "100 °C": "no growth of W, with solid W17O47 favoured", "125 °C": "no growth of W, with solid WO3 favoured", "150 to 650 °C": "no growth of W, with solid W17O47 favoured"}, "°C": [100, 150, 200, 250, 300, 350, 400], "W in a cycle": [0, 0, 0, 0, 0, 0, 0], "W from the precursor alone": [0, 0, 0, 0, 0, 0, 0], "at_400_°C_where_the_cycles_give_no_growth": {"left_on_each_nm2": {"O*": 19}}}, "optB88-vdW": {"outcomes": {"50 to 650 °C": "no growth of W, with solid W17O47 favoured"}, "°C": [100, 150, 200, 250, 300, 350, 400], "W in a cycle": [0, 0, 0, 0, 0, 0, 0], "W from the precursor alone": [0.0057, 0.015, 0, 0, 0, 0, 0], "at_400_°C_where_the_cycles_give_no_growth": {"left_on_each_nm2": {"O*": 19}}}, "RPBE": {"outcomes": {"50 to 125 °C": "no growth of W, with solid WO3 favoured", "150 °C": "no growth of W, with solid W17O47 favoured", "175 to 225 °C": "no growth of W, with solid WO3 favoured", "250 °C": "no growth of W, with solid W17O47 favoured", "275 to 300 °C": "no growth of W, with solid WO3 favoured", "325 to 350 °C": "no growth of W, with solid W17O47 favoured", "375 °C": "no growth of W, with solid WO3 favoured", "400 to 450 °C": "no growth of W, with solid W17O47 favoured", "475 °C": "no growth of W, with solid WO3 favoured", "500 to 650 °C": "no growth of W, with solid W17O47 favoured"}, "°C": [100, 150, 200, 250, 300, 350, 400], "W in a cycle": [0, 0, 0, 0, 0, 0, 0], "W from the precursor alone": [0, 0, 0, 0, 0, -0.014, -0.4], "at_400_°C_where_the_cycles_give_no_growth": {"left_on_each_nm2": {"O*": 14}}}, "rev-vdW-DF2, if every adsorbate crowds every other": {"50 to 650 °C": "no growth of W, with solid W17O47 favoured"}, "rev-vdW-DF2, if a metal atom can join or leave the film with one halogen, as at a kink": {"50 to 650 °C": "no growth of W, with solid W17O47 favoured"}}, "one_simulated_cycle": {"about": "Cycle 3 of rev-vdW-DF2's simulation at 400 °C, on each nm². Only the largest amounts are given.", "doses": [{"dose": "WCl5", "gases_given_off_less_taken_up": {"O2(g)": 0.034}, "left_after_its_purge": {"O*": 19}}, {"dose": "O2", "gases_given_off_less_taken_up": {"O2(g)": -0.11}, "left_after_its_purge": {"O*": 19}}, {"dose": "CH3OH", "gases_given_off_less_taken_up": {"O2(g)": 0.08}, "left_after_its_purge": {"O*": 19}}]}, "simulated_window_up_to_400_°C": {"rev-vdW-DF2": "none", "r²SCAN+rVV10": "none", "optB88-vdW": "none", "RPBE": "none", "agreement": "No functional has one.", "rev-vdW-DF2, if every adsorbate crowds every other": "none", "rev-vdW-DF2, if a metal atom can join or leave the film with one halogen, as at a kink": "none"}}